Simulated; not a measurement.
{"formula": "Ca3LaZn4", "space_group": "P4/mmm", "property": "relaxed structure and formation energy", "method": {"name": "r²SCAN", "program": "dft", "known_error": "On alloys and other crystals with few anions or none in our tests, it missed measured formation enthalpies by 0.05 eV per atom and volumes by 1.5% on average. Its competing phases and elements may have used any of our builds. Put on one zero, their energies agreed within 0.13 meV per atom in nine of ten, but about one magnetic run in fifty ended in another state."}, "notes": ["A learned potential took the relaxation's first steps, and DFT finished it. No distortion of lower symmetry was looked for, except any that an order of spins or orbitals brings, so the crystal may be unstable against one.", "The hull is built from a list of measured and predicted phases of these elements, in the same method. Most of those were relaxed by a learned potential and then loosely by DFT, which in a few left the potential's cell as it was.", "The states at the Fermi level are averaged over about 0.1 eV.", "A label such as Ca1 counts that element's sites, in the structure's order.", "The formation energy is relative to fcc Ca, double hcp La and hcp Zn.", "Our list of phases has no other structure of this formula, so none was compared."], "values": {"formation_energy_eV_per_atom": -0.273, "energy_above_hull_meV_per_atom": 14, "cohesive_energy_eV_per_atom": 2.28, "band_gap_eV": 0.0, "states_at_fermi_level_per_eV_per_atom": 0.52, "unenhanced_sommerfeld_coefficient_mJ_per_K2_per_mol_of_atoms": 1.21, "density_g_per_cm3": 4.33, "volume_Å3_per_atom": 24.96, "magnetic_order": "none", "dimensions_of_bonding": 3, "is_polar": false, "nearest_neighbours_Å": {"Ca–Zn": 3.18, "La–Zn": 3.18}, "neighbours": {"Ca1": "8 Zn at 3.19 Å and 6 Ca (2 at 3.64 and 4 at 3.70 Å)", "Ca2": "8 Zn at 3.18 Å, 2 Ca at 3.64 Å and 4 La at 3.70 Å", "Ca3": "8 Zn at 3.19 Å, 2 La at 3.64 Å and 4 Ca at 3.70 Å", "La": "8 Zn at 3.18 Å and 6 Ca (2 at 3.64 and 4 at 3.70 Å)", "Zn": "6 Ca (2 at 3.18 and 4 at 3.19 Å) and 2 La at 3.18 Å"}, "shortest_distances_of_other_pairs_Å": {"Zn–Zn": 3.62}, "lowest_mixture_of_other_formulas": [{"formula": "CaLaZn2", "space_group": "Fm-3m", "share_of_atoms": 0.5, "formation_energy_eV_per_atom": -0.322, "structure_is_from": "the Materials Project"}, {"formula": "CaZn", "space_group": "Pnma", "share_of_atoms": 0.5, "formation_energy_eV_per_atom": -0.252, "structure_is_by_analogy": true}], "energy_above_that_mixture_meV_per_atom": 14}, "structure": {"cell": {"a": 5.237, "c": 7.28}, "sites": [["Ca", "1a", 0, 0, 0], ["Ca", "1b", 0, 0, 0.5], ["Ca", "1c", 0.5, 0.5, 0], ["La", "1d", 0.5, 0.5, 0.5], ["Zn", "4i", 0, 0.5, 0.2513]], "relaxed_in": "r²SCAN", "before_relaxation": {"source": "a calculated one from the Alexandria database", "space_group": "P4/mmm", "cell": {"a": 5.278, "c": 7.285}, "sites": [["Ca", "1a", 0, 0, 0], ["Ca", "1b", 0, 0, 0.5], ["Ca", "1c", 0.5, 0.5, 0], ["La", "1d", 0.5, 0.5, 0.5], ["Zn", "4i", 0, 0.5, 0.2506]]}}, "notes_on_the_results": {"notes": ["The relaxed crystal is itself among the listed phases, one from Alexandria.", "No lower state came from starting with parallel spins."]}, "run_times": {"relaxation_and_ground_state": ["The learned potential PET-MAD, first guess at the structure, which DFT may not use (8 atoms): 11 s on 4 vCPUs (AMD EPYC).", "r²SCAN single point, 5 runs (8 atoms): from 6 s (150 k-points, light settings) to 13 s (490 k-points) on 4 vCPUs (AMD EPYC), summing to 55 s.", "r²SCAN relaxation (8 atoms, 245 k-points, 4 steps): 17 s on 4 vCPUs (AMD EPYC).", "r²SCAN single point with band energies (8 atoms, 216 k-points, bands at 123 k-points): 23 s on 4 vCPUs (AMD EPYC).", "Together these used 7.1 vCPU-minutes."]}}